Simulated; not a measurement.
{"formula": "CsYbI3", "space_group": "Pnma", "property": "orbital make-up of the electronic states", "method": {"name": "r²SCAN+rVV10, with Löwdin's projections of the states", "program": "our DFT code", "known_error": "In our tests on 61 crystals, our DFT code and VASP agreed within 0.05 eV on a centre and 1 point on a share nine times in ten, but another choice of orbitals often changes a share by 10 to 60% of itself, and typically moves a centre by 0.1 eV, or by 0.3 for an early metal's d and 0.7 for a metal's p."}, "notes": ["Our DFT code projects the states on free atoms' orbitals, made orthogonal by Löwdin's method, and our own script averages over energy, so counts and shares are approximate.", "A shell's centre is the mean energy of the middle 80% of its filled states, over all its element's atoms, and its marks are the means around their 10% and 90% points. Its count includes its share of the bonds, so a formally empty shell has one too.", "Energies are from the valence-band top, and states are counted down to −12 eV, or −17 for Cs 5p, Yb 5d and I 5p. A shell may have gaps between its marks, so its centre is a mean and needn't be a level. Weight in a distant band can pull a mark far out, and the centre too.", "The shares of the highest filled and the lowest empty state are means over any states that are degenerate with them. Those within 0.3 eV can differ, since a flatter band nearby can outweigh that state.", "The rest of the states lies in shells that aren't named, such as most elements' outer s, or in no orbital, as between the atoms. Most metals' empty p shells aren't projected on, so their neighbours' counts and shares take in part of that weight.", "The empty d shell of Cs isn't projected on, so the other atoms' shares take in part of that weight.", "The d shell of Yb is wide enough to take in part of the neighbours' states, so its weight in the filled states can be too high.", "These states are calculated without spin–orbit coupling, which would split Cs 5p, I 5p and Yb 4f.", "The remaining notes are on the crystal's structure and ground state.", "r²SCAN binds trivalent Yb too weakly, by about 0.6 eV for each Yb atom beyond its usual error, and divalent YbCl₂ by 0.4, in our tests against measurement.", "r²SCAN puts ytterbium's filled 4f states too high, so the real gap may be much wider than r²SCAN's.", "With spin–orbit coupling a gap in r²SCAN+rVV10 is usually too narrow, so it needn't be nearer the real one than the gap without."], "caution": "The crystal's structure or ground state is in some doubt; see the notes after the results.", "values": {"filled_shells": {"Cs 5p": {"electrons_per_atom": 6.0, "centre_eV": -10.24, "lower_mark_eV": -10.3, "upper_mark_eV": -10.2}, "Yb 5d": {"electrons_per_atom": 1.5, "centre_eV": null, "lower_mark_eV": null, "upper_mark_eV": -3.9}, "Yb 4f": {"electrons_per_atom": 14.0, "centre_eV": -0.07, "lower_mark_eV": -0.1, "upper_mark_eV": 0.0}, "I 5p": {"electrons_per_atom": 5.4, "centre_eV": -4.24, "lower_mark_eV": -5.3, "upper_mark_eV": -3.5}}, "shares_within_0.3_eV_of_the_valence_band_top_percent": {"Yb 4f": 99}, "shares_within_0.3_eV_of_the_conduction_band_bottom_percent": {"Yb 5d": 80, "I 5p": 2, "the rest": 18}, "shares_of_the_highest_filled_state_percent": {"Yb 4f": 98, "I 5p": 2}, "shares_of_the_lowest_empty_state_percent": {"Yb 5d": 87, "the rest": 13}}, "structure": {"cell": {"a": 8.636, "b": 12.192, "c": 8.382}, "sites": [["Cs", "4c", 0.0601, 0.25, 0.4805], ["Yb", "4a", 0, 0, 0], ["I", "4c", 0.5016, 0.25, 0.5598], ["I", "8d", 0.2021, 0.5296, 0.6998]], "relaxed_in": "r²SCAN+rVV10", "starting_structure": "a calculated one from the Materials Project"}, "ground_state": {"method": "r²SCAN+rVV10", "program": "our DFT code", "energy_above_hull_meV_per_atom": 18, "magnetic_order": "none"}, "notes_on_the_results": {"notes": ["Part of Yb 5d lies far down, among the s bands, which pull its lower mark down to −14.4 eV, and can pull its centre too, which comes out at −6.82 eV, so neither is given as a value.", "The highest energy at which Cs 5p holds most of the states is −10.16 eV, and the next band begins 3.80 eV above that.", "The remaining notes are on the crystal's structure and ground state.", "The crystal lies 18 meV per atom above another structure of this formula, one from our own calculations in space group Pnma too but with its atoms arranged differently.", "The ground state's band edges weren't searched for again with spin–orbit coupling, so its gap with that may be too wide."]}, "run_times": {"this_property": ["Our DFT code, r²SCAN+rVV10 single point with density of states (20 atoms, 3×3×3 k-mesh, 245-point k-mesh for the density of states): 91 s on 16 vCPUs (AMD EPYC)."]}}